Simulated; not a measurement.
{"fragment": "Cu(hfac)(vtms)", "formula": "CuSiC10H13O2F6", "covered_by": "C2H5*, 10 in the cell, or 5.5 a nm²", "abbreviations": {"vtms": "vinyltrimethylsilane, SiC5H12", "hfac": "hexafluoroacetylacetonate, C5HO2F6"}, "face": "θ-CuAl₂(001)", "about": "Part of a network of reactions for the thermal atomic layer deposition of CuAl2 on itself. The slab was cut from the crystal at rev-vdW-DF2's lattice (a = 6.044, c = 4.870 Å), and is 7.1 Å thick, with its lowest 55% of atoms held and Al outermost. In rev-vdW-DF2 it had the lowest surface energy of 29 endings of 9 low-index faces that aren't polar, each in its smallest cell, at chemical potentials midway between those of the film's equilibria with its two neighbouring solids. In rev-vdW-DF2's tests of this slab with Cl, CO and an adatom, a finer k-mesh than the energies' moved an energy of adsorption by up to 0.07 eV (5.8%), a wider cell (where the site was the same) by 0.02 eV (1.8%), and more held layers by 0.10 eV (8.0%), where the percentages are of those energies' mean size. The film is taken to be this form of the crystal, though it may grow in another, or be amorphous.", "method": "Plane-wave PAW DFT in our DFT code. rev-vdW-DF2 made the structures and vibrations, from starts that learned potentials proposed, and r²SCAN+rVV10, optB88-vdW and RPBE are single points on those structures. optB88-vdW is close kin to rev-vdW-DF2, so their agreement shows little. RPBE has no dispersion, so it binds large fragments too weakly, to the slab and to each other. A star marks what is adsorbed. Energies are electronic, with no zero-point energy unless they say so. PET-MAD ran with D3 dispersion. The slab is Al80Cu30, with its lowest 60 atoms held, in a cell of 1.83 nm² by 30 Å, with a dipole correction. Its k-mesh is 2×2 shifted for structures and 3×3 for energies, which are extrapolated from a Gaussian smearing of 0.2 eV. Each energy had a search for lower electronic states. rev-vdW-DF2's also tested for a magnet, and the other methods have spin only where it found one. In a bond or a structure the slab's atoms are marked (s) and the layer's (l), and z is from the slab's highest atom under the layer alone. Atoms count as bonded within 1.22 times the sum of their covalent radii plus 0.1 Å, and hollows of different stacking aren't told apart. Wavenumbers are with the slab held still, so by the reduced mass the stretch of a bond to one of its atoms is too low, by up to about half where that atom is much the lighter. The layer is held still too, so the stretch of a heavy atom's bond to one of its light atoms can be several times too low. The layer's copies are spectators, and whatever the equation names is added to them. Every structure has that same count, which stay whole on the slab but are arranged anew, and its energy is taken against the layer alone, as its own search arranged it, which needn't be the lowest way. What is added can squeeze the spectators into the rest of a small cell, which can cost more than on a wide face at this coverage. Only a metal atom that is added, bare or in a complex, may bond to spectators, and not if one of its ligands is their like. Any other bond to one counts as another species, and so as another step. Whether such a layer would form, or last at a process's temperature, isn't tested here.", "the_layer_alone_in_rev-vdW-DF2": {"copies_by_their_bonds": {"C to 1 Al": 10}, "it_rebuilds_the_face": "It moves atoms of the slab by up to about 1.0 Å."}, "known_errors": ["Against 9 binding energies of H, O and small molecules on Ru, Rh and Ir, derived from measurements, the mean absolute error was 0.33 eV (29% of the mean size) in rev-vdW-DF2, 0.49 (43%) in r²SCAN+rVV10, 0.33 (29%) in optB88-vdW and 0.29 (25%) in RPBE. In rev-vdW-DF2, all of them were too strong. RPBE's error is mostly that of NH₃ and two alkanes, which it binds too weakly or not at all. In rev-vdW-DF2, 7 differences between them of over 0.2 eV (0.61 on average) were 25% off, and 100% had the right sign. So rev-vdW-DF2 missed our pass mark (0.2 eV and 25%, with differences under 50% off and 85% right in sign). Trends between faces are barely tested. No measured case had a halogen, a precursor or a large ligand, or was on Mo or a compound.", "In all 26 whole reactions that were checked against tabulated enthalpies (of metal halides, carbonyls and RuO₄), all four methods put the way from the gaseous precursor to the film too far uphill, by a mean 1.6 to 1.9 eV a molecule (47% to 57% of the mean size). Their spread doesn't show this error, and how it's shared among the steps is unknown.", "That check is of clean faces. Among spectators only two values were checked, water's binding among O on Ru and CO's barrier to burning among O on Rh (with 0.44 of a layer, against the measured 0.5), and the mean absolute error was 0.18 eV (20% of the mean size) in rev-vdW-DF2, 0.33 (37%) in r²SCAN+rVV10, 0.18 (21%) in optB88-vdW and 0.27 (30%) in RPBE. These are too few for a pass.", "A lower arrangement may exist. A fragment that is no step's reactant has seldom had such a start.", "Of 161 random states and tops on covered faces, a search twice as long from another seed found one lower by over 0.1 eV for 29 (18%), by 1.12 eV at most, and only a higher one for 25. It found one for 1 of the 2 that had none.", "In 14 random cases with no spin in the narrower cells, VASP's r²SCAN+rVV10 gave the saddles' heights over their two ends within 0.008 eV of this program's on average (1.0% of their mean size), and 0.04 eV at worst."], "search": "The learned potential PET-MAD relaxed 112 starts, and then 64 changes to the lowest. The starts brought the free molecule down onto the layer or into a hole in it, or took its poses from the clean face, so a lower form may lie behind a barrier. Some were set aside, as it broke up (25 starts); one of the slab's atoms left its site (8 starts); two spectators came within bonding distance (2 starts); a spectator broke up (1 start). Another learned potential relaxed the lowest again. DFT relaxed 4 of the proposed structures.", "reaction": "Cu(hfac)(vtms)(g) → Cu(hfac)(vtms)*", "its_energy_eV": {"covered": {"rev-vdW-DF2": -0.85, "r²SCAN+rVV10": -0.9, "optB88-vdW": -1.22, "RPBE": 0.43, "range": "1.65 eV, 194% of their mean size (0.37 eV without RPBE)", "signs": "differ, but only by RPBE's"}, "clean": {"rev-vdW-DF2": -3.35, "r²SCAN+rVV10": -3.55, "optB88-vdW": -3.68, "RPBE": -1.24}}, "rise_from_the_clean_face_eV": {"rev-vdW-DF2": 2.51, "r²SCAN+rVV10": 2.65, "optB88-vdW": 2.46, "RPBE": 1.66, "range": "0.99 eV, 43% of their mean size (0.19 eV without RPBE)", "signs": "agree"}, "in_rev-vdW-DF2": {"bonded": "it lies clear of the slab", "bonded_on_the_clean_face": "Cu to 3 Al; O to 1 Al (×2); C to 1 Al", "bonds_to_the_slab_Å": "none, and the nearest contact is 4.60 Å", "own_bonds_Å": {"Cu1–C2": 1.98, "Cu1–C5": 1.99, "C2–C5": 1.4, "C5–Si7": 1.89, "Si7–C8": 1.88, "Si7–C12": 1.88, "Si7–C16": 1.88, "Cu1–O20": 1.95, "O20–C21": 1.27, "C21–C22": 1.4, "C22–C24": 1.4, "Cu1–O25": 1.94, "C24–O25": 1.27, "C24–C26": 1.54, "C26–F27": 1.35, "C26–F28": 1.35, "C26–F29": 1.35, "C21–C30": 1.55, "C30–F31": 1.36, "C30–F32": 1.36, "C30–F33": 1.35}, "bader_charge_e": -0.03, "bader_charges_e": {"Cu1": 0.76, "C2": -0.13, "C5": -0.75, "Si7": 2.79, "C8": -0.72, "C12": -0.71, "C16": -0.7, "O20": -1.1, "C21": 0.84, "C22": -0.03, "C24": 0.83, "O25": -1.11, "C26": 1.74, "F27": -0.62, "F28": -0.63, "F29": -0.63, "C30": 1.74, "F31": -0.62, "F32": -0.63, "F33": -0.63}, "work_function_eV": {"the_layer_alone": 4.19, "with_it": 4.22}, "wavenumbers_cm-1": "16 19 21 31 36 40 43 43 46 48 61 72 90 106 112 115 133 141 153 163 163 174 187 194 202 219 244 248 250 260 310 335 340 378 431 459 482 488 504 506 567 569 573 636 652 666 673 681 686 706 715 745 752 754 787 802 835 839 846 929 941 945 1009 1067 1079 1083 1115 1123 1133 1204 1213 1237 1241 1249 1285 1325 1399 1403 1405 1411 1415 1421 1465 1471 1521 1588 2936 2936 2940 2982 2996 3006 3009 3010 3012 3013 3024 3078 3147", "to_the_nearest_spectators_Å": ["H6–H(l) 2.07", "H9–H(l) 2.29", "Cu1–H(l) 2.48"], "structure_Å": "Cu1 0.00 0.00 5.56; C2 -1.68 1.05 5.48; H3 -2.18 0.94 6.45; H4 -2.26 0.72 4.61; C5 -0.57 1.89 5.33; H6 -0.29 2.13 4.29; Si7 0.19 3.02 6.64; C8 2.02 3.22 6.27; H9 2.18 3.59 5.24; H10 2.55 2.26 6.36; H11 2.48 3.94 6.96; C12 -0.07 2.27 8.34; H13 -1.14 2.09 8.55; H14 0.31 2.94 9.12; H15 0.46 1.31 8.44; C16 -0.69 4.68 6.51; H17 -1.77 4.57 6.73; H18 -0.27 5.40 7.23; H19 -0.59 5.11 5.51; O20 -0.34 -1.91 5.67; C21 0.59 -2.77 5.59; C22 1.98 -2.54 5.55; H23 2.64 -3.40 5.50; C24 2.53 -1.26 5.61; O25 1.93 -0.14 5.62; C26 4.06 -1.11 5.71; F27 4.39 -0.53 6.89; F28 4.73 -2.28 5.64; F29 4.53 -0.31 4.73; C30 0.09 -4.23 5.58; F31 -0.29 -4.60 6.83; F32 1.03 -5.11 5.16; F33 -0.99 -4.36 4.77; H(l) -1.13 2.08 2.40; H(l) 0.82 4.48 3.63; H(l) 0.37 -1.11 3.38"}, "notes": ["Cu(hfac)(vtms)* is bound differently on the clean face (Cu to 3 Al; O to 1 Al (×2); C to 1 Al), so the two faces' values are of unlike states."], "doubts": ["Some of these results are doubtful; see the notes after them."], "notes_on_the_results": {"doubts": ["Cu(hfac)(vtms)*, with the layer, moves an atom of the slab by about 0.99 Å, so it doesn't simply lie on the face as that was cut.", "On PET-MAD 31 of 112 starts of Cu(hfac)(vtms)* broke up, so it may split where it reaches the slab, as most of those starts put it in a ready hole in the layer. Its state is only the lowest that stayed whole.", "On PET-MAD 40 of 112 starts of Cu(hfac)(vtms)* on the clean face broke up, so it may split as it lands. Its state is only the lowest that stayed whole."]}, "run_times": ["a search for a fragment's layers with the learned potential PET-MAD (250 atoms): 13,438 s on 16 vCPUs (AMD EPYC).", "anneals by molecular dynamics, and relaxations with a learned potential, and not DFT (180 atoms): 145 s on one shared H100.", "relaxations with a learned potential, and not DFT, 2 runs (180 to 213 atoms): 3 s each on one shared H100.", "rev-vdW-DF2 relaxation of a slab in our DFT code, 8 runs (180 to 213 atoms): 148 to 659 s each on 16 vCPUs (AMD EPYC).", "rev-vdW-DF2 single point on a slab in our DFT code, with a search for lower electronic states, 3 runs (180 atoms): 55 to 432 s each on 16 vCPUs (AMD EPYC).", "a search for a fragment's poses with the learned potential PET-MAD (143 atoms): 3,573 s on 16 vCPUs (AMD EPYC).", "a search for a fragment's poses among spectators with the learned potential PET-MAD (213 atoms): 6,329 s on 16 vCPUs (AMD EPYC).", "r²SCAN+rVV10 single point on a slab in our DFT code, with a search for lower electronic states (180 atoms): 367 s on 16 vCPUs (AMD EPYC).", "optB88-vdW single point on a slab in our DFT code, with a search for lower electronic states (180 atoms): 122 s on 16 vCPUs (AMD EPYC).", "RPBE single point on a slab in our DFT code, with a search for lower electronic states (180 atoms): 111 s on 16 vCPUs (AMD EPYC).", "rev-vdW-DF2 single point on a slab in our DFT code, with a search for lower electronic states, 2 runs (213 atoms): 228 to 438 s each on 32 vCPUs (AMD EPYC, Intel Xeon).", "rev-vdW-DF2 force constants of an adsorbate by finite differences in our DFT code, 6 runs (213 atoms): 1,049 to 1,719 s each on 16 vCPUs (AMD EPYC).", "r²SCAN+rVV10 single point on a slab in our DFT code, with a search for lower electronic states, 2 runs (213 atoms): 157 to 175 s each on 32 vCPUs (AMD EPYC).", "optB88-vdW single point on a slab in our DFT code, with a search for lower electronic states, 2 runs (213 atoms): 84 to 161 s each on 32 vCPUs (AMD EPYC, Intel Xeon).", "RPBE single point on a slab in our DFT code, with a search for lower electronic states, 2 runs (213 atoms): 58 to 70 s each on 32 vCPUs (AMD EPYC).", "rev-vdW-DF2 relaxation with a molecule's height held in our DFT code, with the learned potential PET-MAD choosing the steps, 2 runs (213 atoms): 294 to 410 s each on 16 vCPUs (AMD EPYC)."]}